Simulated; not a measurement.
{"formula": "KCaBeF5", "space_group": "C2/c", "property": "effective masses", "method": {"name": "r²SCAN without spin–orbit coupling or phonons, as the bare bands' conductivity masses, averaged over each edge's carriers at 300 K", "program": "The DFT code and BoltzTraP2 26.3.1", "known_error": "We have no test on bands as narrow as its holes', whose masses depend strongly on the functional, and whose real carriers often hop as small polarons, while in our tests the electrons' masses of 12 semiconductors were 8% off HSE06's."}, "notes": ["A carrier's mass is the harmonic mean over directions.", "The distance to the next band is the least at one k-point, among the states within 0.1 eV of the edge.", "Values are capped at 50 mₑ. A heavier mass is only rough, and the interpolation's noise can make it far too light.", "Coordinates of k are in the reciprocal axes of the conventional cell.", "The remaining notes are on the crystal's structure and ground state.", "The gap of a halide in r²SCAN is typically 25 to 35% too narrow, by our tests."], "structure": {"cell": {"a": 7.037, "b": 9.499, "c": 7.9, "beta": 113.31}, "sites": [["K", "4e", 0, 0.3452, 0.25], ["Ca", "4a", 0, 0, 0], ["Be", "4e", 0, 0.6883, 0.25], ["F", "4e", 0, 0.087, 0.25], ["F", "8f", 0.0957, 0.2154, 0.6425], ["F", "8f", 0.1672, 0.4102, 0.8903]], "relaxed_in": "r²SCAN", "starting_structure": "a calculated one from the Alexandria database"}, "values": {"electron_mass_mₑ": 0.63, "electron_masses_by_direction_mₑ": {"at 3° from the normal to the ab plane": 0.61, "at 3° from a": 0.62, "along b": 0.67}, "electron_density_of_states_mass_mₑ": 0.63, "effective_density_of_conduction_states_at_300_K_per_cm3": 1.2e+19, "conduction_bottom_at": "Γ", "distance_to_the_next_conduction_band_eV": 1.93, "hole_mass_mₑ": 19, "hole_masses_by_direction_mₑ": {"at 8° from [10−1]": 9.5, "along [101]": 23, "along b": "over 50"}, "hole_density_of_states_mass_mₑ": 29, "effective_density_of_valence_states_at_300_K_per_cm3": 3.8e+21, "valence_top_at": "near k = (0.5, 0.29, −0.14)", "distance_to_the_next_valence_band_eV": 0.0}, "ground_state": {"method": "r²SCAN", "program": "dft", "energy_above_hull_meV_per_atom": 64, "magnetic_order": "none"}, "notes_on_the_results": {"notes": ["Holes, whose edge lies at a point near k = (0.5, 0.29, −0.14): 9.51 mₑ at 8° from [10−1], 23.0 along [101] and 95 along b, with a harmonic mean of 18.8. Their density-of-states mass, with all bands and valleys, is 28.6 mₑ. At the edge's own wavevector, the next band lies 0.02 eV lower. Among the states within 0.1 eV of the edge, that vertical distance falls to zero."]}, "run_times": {"this_property": ["r²SCAN single point with band energies, 5 runs (16 atoms, 45 k-points): from 8 s (bands at 72 k-points) to 26 s (bands at 320 k-points) on 16 vCPUs (Intel Xeon), summing to 95 s.", "r²SCAN single point with band energies (16 atoms, 45 k-points, bands at 1 k-point): 12 s on 4 vCPUs (Intel Xeon).", "BoltzTraP2, band interpolation and Boltzmann transport (16 atoms, 12 bands, 456 irreducible k-points): 12 s on 4 vCPUs (AMD EPYC).", "Together these used 27 vCPU-minutes."]}}